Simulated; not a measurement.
{"material": "YB₂ on GaN(10-10)", "family": "contacts to nitride semiconductors", "design": {"semiconductor": "GaN", "face": "(10-10)", "contact": "YB2"}, "name": "YB₂ on GaN(10-10)", "semiconductor": "GaN", "semiconductor_face": "(10-10)", "contact": "YB2", "contact_structure": "relaxed from COD 1510853", "contact_space_group": "P6/mmm", "spin": "none, so any magnetic order is left out", "terminating_element": null, "segregated_element": null, "method": "Periodic cells of alternating semiconductor and contact, each with two interfaces and its own orientation of the contact, which takes the strain. The learned potential PET-MAD chose each cell's endings and arrangement. Our DFT code then relaxed all but the semiconductor's middle in r²SCAN (PAW, 480 eV). A barrier joins r²SCAN's Fermi level to the bulk's HSE06 band edges through the electrostatic potential in that middle, with spin–orbit coupling in the valence edge. It and the interface energy are means of the cell's two interfaces. The interface energy is against the bulk semiconductor and the strained contact, whose strain energy is the learned potential's, at the chemical potentials given, which are in the middle of any range that is left free, and against the pure element for any added atoms. That with no reservoir has each cell at the potentials that favour it least, of those that the two crystals allow. A relaxation has settled once its forces are under 0.12 eV/Å and the next step promises under 0.03 eV, or once they are under 0.35 eV/Å and two steps have gained under 0.03 eV.", "check_against_measurements": {"summary": "This method failed its comparison with measurements on such contacts. Against published electron barriers of 13 contacts on GaN and AlN, it was 1.16 eV off (root mean square), though studies of n-type and p-type layers differ by more than that among themselves. Within one study, the difference between two contacts was 1.00 eV off, which is worse than the 0.42 eV of predicting none. AlGaN₂, BN, most compounds and interface energies are unchecked. That comparison came before the search was made to favour stoichiometric faces, and a rerun of most of its cases was still worse than predicting none. The calculated gaps of GaN and AlN are 3.15 and 5.61 eV, against a measured 3.43 (Liu et al., MRS Proceedings) and 6.02 (Physical Review B 82, 075208, 2010). So these values are this method's, and aren't known to be a real contact's.", "properties": {}}, "notes": ["every interface is clean and at 0 K; the search lets the outer 3 to 4 Å of each crystal mix, which for a reactive metal can take up most or all of the contact, as that may be only 11 Å thick", "the search is short and can miss the lowest arrangement, and the barriers have no image lowering or band bending", "the k-mesh is shifted to leave out the zone's centre, so states at a band's very edge aren't sampled; a negative barrier means that the Fermi level lies in the band, and its size is rough", "VASP supplied the band edges' small steps from the k-mesh to the true extrema, and the spin–orbit shift", "in choosing the cells, any more or less N than a stoichiometric face has was priced at whichever end of the semiconductor's range of chemical potentials favours it least"], "caution": "Some of these results are doubtful; see the notes after them.", "electron_barrier_eV": 0.82, "hole_barrier_eV": 2.33, "hse06_band_gap_eV": 3.15, "interface_energy_J_per_m2": 0.96, "interface_energy_with_no_reservoir_J_per_m2": 1.56, "values_are": "means over the cells", "cells_without_a_result": 0, "barrier_standard_error_eV": 0.19, "barrier_standard_error_is": "from the 0.27 eV by which such a contact's cells usually scatter", "chemical_potentials_against_the_elements_eV": {"Ga": -0.65, "N": -0.65, "Y": -0.96, "B": -0.48}, "cells": [{"contact_face": "(10-10)", "contact_strains_percent": [4.2, -0.3], "area_angstrom2": 66.2, "formula": "B40Ga64N65Y25", "electron_barrier_eV": 0.84, "hole_barrier_eV": 2.31, "interface_energy_J_per_m2": 1.0, "rough_electron_barriers_at_the_semiconductors_upper_and_lower_faces_from_the_field_in_its_middle_eV": [0.92, 0.76], "k_mesh": [6, 2, 1], "largest_force_eV_per_angstrom": 0.082, "relaxation_settled": true, "thickest_mixed_layer_angstrom": 2.2, "contact_atoms": 65, "contact_atoms_over_3.6_angstrom_from_the_semiconductors": 38, "structure_from_the_learned_potential": {"lattice_angstrom": [[0.0, 5.194, 0.0], [-12.754, 0.0, 0.0], [-0.0, -1.037, 36.534]], "species": ["Y", "Y", "Y", "Y", "Y", "B", "B", "B", "B", "B", "B", "B", "B", "B", "B", "Ga", "Y", "Y", "Y", "Y", "Y", "N", "N", "N", "Ga", "Ga", "N", "Ga", "N", "Ga", "N", "N", "Ga", "Ga", "N", "Ga", "N", "Ga", "Ga", "N", "Ga", "Ga", "N", "N", "N", "N", "N", "N", "Ga", "Ga", "Ga", "Ga", "Ga", "N", "Ga", "N", "Ga", "N", "Ga", "N", "Ga", "N", "Ga", "N", "Ga", "N", "Ga", "N", "Ga", "N", "Ga", "N", "Ga", "N", "Ga", "N", "Ga", "N", "Ga", "N", "Ga", "N", "Ga", "N", "Ga", "N", "Ga", "N", "Ga", "N", "Ga", "N", "Ga", "N", "Ga", "N", "Ga", "N", "Ga", "N", "Ga", "N", "Ga", "N", "Ga", "N", "Ga", "N", "Ga", "N", "Ga", "N", "Ga", "N", "Ga", "N", "Ga", "Ga", "Ga", "Ga", "N", "N", "N", "N", "N", "Ga", "N", "N", "Ga", "Ga", "Ga", "N", "Ga", "Ga", "Ga", "N", "N", "N", "Ga", "N", "Ga", "N", "N", "Ga", "Ga", "N", "N", "Y", "Y", "Y", "Y", "N", "Y", "Ga", "B", "B", "B", "B", "B", "B", "B", "B", "B", "B", "Y", "Y", "Y", "Y", "Y", "B", "B", "B", "B", "B", "B", "B", "B", "B", "B", "Y", "Y", "Y", "Y", "Y", "B", "B", "B", "B", "B", "B", "B", "B", "B", "B"], "cartesian_positions_angstrom": [[-5.362, 1.706, -15.401], [-7.825, 4.682, -15.351], [-2.841, 3.826, -15.355], [-10.499, 2.657, -15.14], [-0.113, 0.388, -15.043], [-0.463, 2.946, -14.626], [-2.946, 1.217, -14.579], [-10.21, 5.276, -14.419], [-7.799, 2.153, -14.372], [-5.339, 4.287, -14.391], [-1.706, 2.11, -13.808], [-8.964, 1.029, -13.653], [-11.202, 4.576, -13.284], [-4.149, 0.214, -13.661], [-6.538, 3.208, -13.566], [-2.128, 0.369, -12.654], [-6.58, 0.658, -12.515], [-9.026, 3.296, -12.186], [-4.008, 2.962, -12.325], [-0.19, 3.111, -12.087], [-11.114, 0.294, -10.556], [-11.168, 2.952, -10.368], [-8.032, 3.225, -10.114], [-4.734, 3.228, -10.163], [-4.724, 5.159, -10.088], [-8.027, 5.176, -10.056], [-1.569, 3.214, -10.15], [-1.638, 5.162, -10.105], [-6.356, 0.655, -9.314], [-6.381, 2.627, -9.287], [-0.085, 0.636, -9.189], [-3.195, 0.643, -9.185], [-9.599, 2.598, -9.148], [-3.143, 2.595, -9.191], [-9.512, 0.655, -9.088], [-12.754, 2.585, -9.149], [-6.376, 3.23, -7.42], [-6.377, 5.184, -7.364], [-12.759, 5.188, -7.349], [-9.587, 3.24, -7.34], [-9.572, 5.187, -7.293], [-3.181, 5.183, -7.321], [-3.178, 3.231, -7.365], [-12.744, 3.235, -7.351], [-4.79, 0.637, -6.459], [-7.953, 0.638, -6.437], [-1.593, 0.635, -6.428], [-11.176, 0.638, -6.425], [-7.962, 2.596, -6.451], [-4.789, 2.597, -6.456], [-1.593, 2.589, -6.425], [-11.163, 2.59, -6.408], [-4.785, 0.0, -4.594], [-4.785, 3.236, -4.62], [-1.593, -0.002, -4.582], [-1.593, 3.238, -4.604], [-11.163, -0.001, -4.579], [-11.162, 3.24, -4.593], [-7.965, -0.001, -4.586], [-7.97, 3.236, -4.616], [-6.377, 2.599, -3.682], [-6.377, 0.642, -3.682], [-3.188, 2.599, -3.682], [-3.188, 0.642, -3.682], [0.0, 2.599, -3.682], [0.0, 0.642, -3.682], [-9.565, 2.599, -3.682], [-9.565, 0.642, -3.682], [-3.188, 0.002, -1.841], [-3.188, 3.239, -1.841], [0.0, 0.002, -1.841], [0.0, 3.239, -1.841], [-9.565, 0.002, -1.841], [-9.565, 3.239, -1.841], [-6.377, 0.002, -1.841], [-6.377, 3.239, -1.841], [-4.783, 2.599, -0.92], [-4.783, 0.642, -0.92], [-1.594, 2.599, -0.92], [-1.594, 0.642, -0.92], [-11.16, 2.599, -0.92], [-11.16, 0.642, -0.92], [-7.971, 2.599, -0.92], [-7.971, 0.642, -0.92], [-1.594, 0.002, 0.92], [-1.594, 3.239, 0.92], [-11.16, 0.002, 0.92], [-11.16, 3.239, 0.92], [-7.971, 0.002, 0.92], [-7.971, 3.239, 0.92], [-4.783, 0.002, 0.92], [-4.783, 3.239, 0.92], [-3.188, 2.599, 1.841], [-3.188, 0.642, 1.841], [0.0, 2.599, 1.841], [0.0, 0.642, 1.841], [-9.565, 2.599, 1.841], [-9.565, 0.642, 1.841], [-6.377, 2.599, 1.841], [-6.377, 0.642, 1.841], [0.0, 0.002, 3.682], [0.0, 3.239, 3.682], [-9.565, 0.002, 3.682], [-9.565, 3.239, 3.682], [-6.377, 0.002, 3.682], [-6.377, 3.239, 3.682], [-3.188, 0.002, 3.682], [-3.188, 3.239, 3.682], [-1.594, 2.598, 4.586], [-1.598, 0.641, 4.61], [-11.158, 2.601, 4.601], [-11.162, 0.641, 4.623], [-7.978, 2.598, 4.583], [-7.973, 0.643, 4.61], [-4.776, 2.597, 4.577], [-4.777, 0.645, 4.587], [-4.762, 5.189, 6.398], [-1.598, 5.192, 6.437], [-11.158, 5.204, 6.468], [-7.986, 5.202, 6.447], [-1.599, 3.238, 6.433], [-4.75, 3.239, 6.42], [-7.99, 3.244, 6.426], [-11.163, 3.242, 6.465], [-0.025, 0.643, 7.385], [-0.016, 2.598, 7.333], [-6.338, 0.659, 7.299], [-3.2, 0.635, 7.382], [-6.369, 2.604, 7.27], [-3.176, 2.592, 7.364], [-9.562, 2.595, 7.36], [-9.57, 0.642, 7.414], [-3.193, 5.164, 9.188], [-0.066, 5.215, 9.224], [-6.313, 5.206, 9.095], [-6.407, 3.28, 9.056], [-0.017, 3.262, 9.208], [-3.094, 3.225, 9.213], [-9.55, 5.243, 9.306], [-9.587, 3.276, 9.282], [-11.205, 2.569, 10.026], [-7.862, 0.701, 10.001], [-11.223, 0.668, 10.128], [-7.896, 2.648, 10.073], [-1.55, 2.572, 10.162], [-1.649, 0.616, 10.235], [-4.78, 0.329, 10.416], [-4.851, 2.713, 10.503], [-2.967, 0.308, 12.18], [-7.089, 5.351, 12.06], [-11.687, 0.323, 12.367], [-9.376, 5.31, 12.366], [-9.319, 2.758, 12.633], [-0.936, 2.974, 12.758], [-9.276, 0.074, 13.81], [-6.781, 2.181, 13.784], [-11.658, 3.062, 13.821], [-5.12, 2.428, 13.273], [-1.365, 1.212, 13.936], [-5.602, 3.074, 14.705], [-7.989, 1.161, 14.617], [-2.586, 0.326, 14.721], [-10.478, 4.172, 14.673], [-0.118, 2.074, 14.71], [-3.03, 2.894, 15.08], [-5.324, 0.55, 15.309], [-0.221, 4.658, 15.463], [-7.961, 3.746, 15.553], [-10.474, 1.608, 15.608], [-10.482, 4.199, 16.547], [-7.908, 1.139, 16.485], [-2.764, 0.122, 16.424], [-0.221, 2.109, 16.55], [-5.409, 3.212, 16.424], [-11.73, 3.165, 17.492], [-9.191, 0.067, 17.459], [-4.086, 4.266, 17.312], [-1.488, 1.107, 17.404], [-6.654, 2.158, 17.399], [-11.748, 0.554, 18.45], [-9.192, 2.654, 18.409], [-4.063, 1.673, 18.232], [-1.533, 3.71, 18.317], [-6.623, 4.777, 18.31], [-11.721, 3.157, 19.375], [-9.16, 0.064, 19.334], [-4.084, 4.256, 19.202], [-1.571, 1.116, 19.257], [-6.616, 2.166, 19.263], [-0.296, 2.115, 20.226], [-10.386, 4.215, 20.284], [-5.335, 3.227, 20.152], [-2.846, 0.114, 20.122], [-7.9, 1.095, 20.224]]}, "structure_relaxed_in_r2scan": {"lattice_angstrom": [[0.0, 5.194, 0.0], [-12.754, 0.0, 0.0], [-0.042, -1.112, 36.511]], "species": ["Y", "Y", "Y", "Y", "Y", "B", "B", "B", "B", "B", "B", "B", "B", "B", "B", "Ga", "Y", "Y", "Y", "Y", "Y", "N", "N", "N", "Ga", "Ga", "N", "Ga", "N", "Ga", "N", "N", "Ga", "Ga", "N", "Ga", "N", "Ga", "Ga", "N", "Ga", "Ga", "N", "N", "N", "N", "N", "N", "Ga", "Ga", "Ga", "Ga", "Ga", "N", "Ga", "N", "Ga", "N", "Ga", "N", "Ga", "N", "Ga", "N", "Ga", "N", "Ga", "N", "Ga", "N", "Ga", "N", "Ga", "N", "Ga", "N", "Ga", "N", "Ga", "N", "Ga", "N", "Ga", "N", "Ga", "N", "Ga", "N", "Ga", "N", "Ga", "N", "Ga", "N", "Ga", "N", "Ga", "N", "Ga", "N", "Ga", "N", "Ga", "N", "Ga", "N", "Ga", "N", "Ga", "N", "Ga", "N", "Ga", "N", "Ga", "N", "Ga", "Ga", "Ga", "Ga", "N", "N", "N", "N", "N", "Ga", "N", "N", "Ga", "Ga", "Ga", "N", "Ga", "Ga", "Ga", "N", "N", "N", "Ga", "N", "Ga", "N", "N", "Ga", "Ga", "N", "N", "Y", "Y", "Y", "Y", "N", "Y", "Ga", "B", "B", "B", "B", "B", "B", "B", "B", "B", "B", "Y", "Y", "Y", "Y", "Y", "B", "B", "B", "B", "B", "B", "B", "B", "B", "B", "Y", "Y", "Y", "Y", "Y", "B", "B", "B", "B", "B", "B", "B", "B", "B", "B"], "cartesian_positions_angstrom": [[-5.324, 1.758, -15.361], [-7.799, 4.762, -15.354], [-2.805, 3.882, -15.344], [-10.492, 2.776, -15.197], [-0.134, 0.545, -15.149], [-0.401, 3.096, -14.597], [-2.896, 1.285, -14.563], [-10.228, 5.361, -14.42], [-7.778, 2.222, -14.377], [-5.316, 4.354, -14.404], [-1.663, 2.212, -13.785], [-8.965, 1.129, -13.732], [-11.274, 4.554, -13.35], [-4.113, 0.28, -13.649], [-6.538, 3.284, -13.592], [-1.992, 0.448, -12.648], [-6.563, 0.693, -12.482], [-9.004, 3.391, -12.216], [-4.012, 2.999, -12.335], [-0.181, 3.161, -12.032], [-11.121, 0.355, -10.561], [-11.176, 2.944, -10.328], [-8.033, 3.233, -10.108], [-4.727, 3.232, -10.145], [-4.717, 5.183, -10.157], [-8.051, 5.199, -10.065], [-1.56, 3.221, -10.093], [-1.632, 5.159, -10.108], [-6.366, 0.66, -9.32], [-6.379, 2.64, -9.3], [-0.075, 0.626, -9.169], [-3.19, 0.646, -9.191], [-9.594, 2.606, -9.154], [-3.149, 2.598, -9.191], [-9.536, 0.655, -9.072], [-12.758, 2.577, -9.124], [-6.378, 3.234, -7.414], [-6.379, 5.189, -7.401], [-12.76, 5.184, -7.347], [-9.587, 3.241, -7.325], [-9.575, 5.187, -7.295], [-3.186, 5.183, -7.346], [-3.182, 3.232, -7.348], [-12.741, 3.234, -7.319], [-4.796, 0.64, -6.467], [-7.947, 0.64, -6.44], [-1.601, 0.635, -6.426], [-11.177, 0.639, -6.414], [-7.961, 2.596, -6.457], [-4.793, 2.6, -6.461], [-1.599, 2.588, -6.423], [-11.159, 2.588, -6.402], [-4.787, 0.002, -4.608], [-4.786, 3.236, -4.614], [-1.595, -0.002, -4.59], [-1.594, 3.238, -4.594], [-11.164, -0.002, -4.581], [-11.16, 3.241, -4.58], [-7.963, -0.001, -4.597], [-7.969, 3.236, -4.612], [-6.377, 2.599, -3.682], [-6.377, 0.642, -3.682], [-3.188, 2.599, -3.682], [-3.188, 0.642, -3.682], [0.0, 2.599, -3.682], [0.0, 0.642, -3.682], [-9.565, 2.599, -3.682], [-9.565, 0.642, -3.682], [-3.188, 0.002, -1.841], [-3.188, 3.239, -1.841], [0.0, 0.002, -1.841], [0.0, 3.239, -1.841], [-9.565, 0.002, -1.841], [-9.565, 3.239, -1.841], [-6.377, 0.002, -1.841], [-6.377, 3.239, -1.841], [-4.783, 2.599, -0.92], [-4.783, 0.642, -0.92], [-1.594, 2.599, -0.92], [-1.594, 0.642, -0.92], [-11.16, 2.599, -0.92], [-11.16, 0.642, -0.92], [-7.971, 2.599, -0.92], [-7.971, 0.642, -0.92], [-1.594, 0.002, 0.92], [-1.594, 3.239, 0.92], [-11.16, 0.002, 0.92], [-11.16, 3.239, 0.92], [-7.971, 0.002, 0.92], [-7.971, 3.239, 0.92], [-4.783, 0.002, 0.92], [-4.783, 3.239, 0.92], [-3.188, 2.599, 1.841], [-3.188, 0.642, 1.841], [0.0, 2.599, 1.841], [0.0, 0.642, 1.841], [-9.565, 2.599, 1.841], [-9.565, 0.642, 1.841], [-6.377, 2.599, 1.841], [-6.377, 0.642, 1.841], [0.0, 0.002, 3.682], [0.0, 3.239, 3.682], [-9.565, 0.002, 3.682], [-9.565, 3.239, 3.682], [-6.377, 0.002, 3.682], [-6.377, 3.239, 3.682], [-3.188, 0.002, 3.682], [-3.188, 3.239, 3.682], [-1.594, 2.598, 4.596], [-1.598, 0.642, 4.603], [-11.158, 2.599, 4.611], [-11.161, 0.64, 4.615], [-7.979, 2.597, 4.592], [-7.973, 0.642, 4.601], [-4.776, 2.596, 4.583], [-4.777, 0.646, 4.575], [-4.766, 5.187, 6.395], [-1.599, 5.192, 6.439], [-11.16, 5.202, 6.469], [-7.987, 5.2, 6.448], [-1.595, 3.238, 6.435], [-4.753, 3.24, 6.414], [-7.994, 3.244, 6.425], [-11.16, 3.241, 6.463], [-0.025, 0.646, 7.369], [-0.01, 2.598, 7.354], [-6.34, 0.656, 7.283], [-3.205, 0.638, 7.364], [-6.371, 2.6, 7.281], [-3.181, 2.593, 7.369], [-9.562, 2.594, 7.386], [-9.57, 0.642, 7.393], [-3.199, 5.172, 9.182], [-0.066, 5.22, 9.222], [-6.326, 5.208, 9.095], [-6.395, 3.275, 9.05], [-0.008, 3.264, 9.209], [-3.108, 3.228, 9.203], [-9.55, 5.243, 9.296], [-9.579, 3.27, 9.264], [-11.192, 2.576, 10.075], [-7.87, 0.703, 9.982], [-11.224, 0.658, 10.1], [-7.89, 2.674, 10.114], [-1.55, 2.592, 10.163], [-1.658, 0.639, 10.19], [-4.778, 0.354, 10.396], [-4.856, 2.75, 10.519], [-2.946, 0.378, 12.162], [-7.084, 5.411, 12.059], [-11.661, 0.366, 12.362], [-9.368, 5.435, 12.402], [-9.282, 2.781, 12.667], [-0.992, 2.98, 12.743], [-9.242, 0.098, 13.831], [-6.771, 2.154, 13.862], [-11.644, 3.066, 13.808], [-5.137, 2.374, 13.305], [-1.36, 1.228, 13.949], [-5.594, 3.018, 14.763], [-7.986, 1.156, 14.673], [-2.568, 0.338, 14.744], [-10.461, 4.193, 14.672], [-0.1, 2.098, 14.696], [-3.057, 2.882, 15.125], [-5.33, 0.513, 15.352], [-0.215, 4.658, 15.447], [-7.973, 3.744, 15.562], [-10.464, 1.632, 15.597], [-10.485, 4.209, 16.532], [-7.922, 1.139, 16.515], [-2.797, 0.122, 16.436], [-0.222, 2.131, 16.545], [-5.406, 3.184, 16.464], [-11.736, 3.187, 17.462], [-9.2, 0.083, 17.455], [-4.096, 4.272, 17.334], [-1.497, 1.12, 17.401], [-6.657, 2.154, 17.43], [-11.749, 0.554, 18.408], [-9.202, 2.662, 18.401], [-4.083, 1.662, 18.262], [-1.546, 3.713, 18.309], [-6.629, 4.775, 18.317], [-11.742, 3.172, 19.338], [-9.194, 0.084, 19.31], [-4.082, 4.244, 19.211], [-1.565, 1.114, 19.245], [-6.619, 2.171, 19.272], [-0.291, 2.13, 20.204], [-10.419, 4.227, 20.24], [-5.334, 3.22, 20.157], [-2.851, 0.096, 20.112], [-7.926, 1.085, 20.201]]}}, {"contact_face": "(10-11)", "contact_strains_percent": [5.5, -1.0], "area_angstrom2": 66.2, "formula": "B44Ga57N61Y24", "electron_barrier_eV": 0.8, "hole_barrier_eV": 2.35, "interface_energy_J_per_m2": 0.91, "rough_electron_barriers_at_the_semiconductors_upper_and_lower_faces_from_the_field_in_its_middle_eV": [0.71, 0.89], "k_mesh": [6, 2, 1], "largest_force_eV_per_angstrom": 0.23, "relaxation_settled": true, "thickest_mixed_layer_angstrom": 1.5, "contact_atoms": 68, "contact_atoms_over_3.6_angstrom_from_the_semiconductors": 34, "structure_from_the_learned_potential": {"lattice_angstrom": [[0.0, 5.194, 0.0], [-12.754, 0.0, 0.0], [0.814, 1.838, 33.655]], "species": ["B", "B", "B", "B", "Y", "Y", "Y", "Y", "B", "B", "B", "B", "B", "B", "B", "B", "Y", "Y", "N", "B", "Y", "B", "N", "B", "B", "Y", "N", "N", "Ga", "N", "N", "Ga", "Ga", "N", "Ga", "Ga", "N", "N", "Ga", "Ga", "N", "N", "N", "Ga", "Ga", "N", "Ga", "Ga", "N", "N", "N", "N", "Ga", "N", "Ga", "Ga", "Ga", "Ga", "N", "Ga", "N", "Ga", "N", "Ga", "N", "Ga", "N", "Ga", "N", "Ga", "N", "Ga", "N", "Ga", "N", "Ga", "N", "Ga", "N", "Ga", "N", "Ga", "N", "Ga", "N", "Ga", "N", "Ga", "N", "Ga", "N", "Ga", "N", "Ga", "N", "Ga", "N", "Ga", "N", "Ga", "N", "Ga", "N", "Ga", "N", "Ga", "N", "Ga", "N", "Ga", "N", "Ga", "N", "Ga", "N", "Ga", "N", "Ga", "N", "Ga", "N", "N", "Ga", "N", "Ga", "Ga", "Ga", "N", "N", "Ga", "Ga", "Ga", "N", "N", "Ga", "N", "N", "N", "Ga", "N", "Ga", "Y", "N", "Y", "Y", "B", "Y", "B", "B", "B", "B", "B", "B", "B", "Y", "Y", "Y", "Y", "B", "B", "B", "B", "B", "B", "B", "B", "Y", "Y", "Y", "Y", "B", "B", "B", "B", "B", "B", "B", "B", "Y", "Y", "Y", "Y", "B", "B", "B", "B"], "cartesian_positions_angstrom": [[-11.36, 1.023, -15.01], [-8.29, 2.199, -14.991], [-1.923, 4.661, -14.971], [-5.041, 3.424, -14.974], [-7.374, 4.76, -14.691], [-4.172, 0.82, -14.545], [-10.636, 3.568, -14.527], [-1.047, 2.087, -14.484], [-9.669, 1.105, -14.275], [-3.32, 3.499, -14.251], [-6.507, 2.236, -14.209], [-0.417, 4.712, -14.006], [-9.188, 0.101, -12.888], [-6.312, 1.1, -12.814], [-2.849, 2.613, -12.72], [-0.017, 3.755, -12.58], [-11.554, 1.075, -12.39], [-5.258, 3.626, -12.271], [-10.12, 4.37, -12.261], [-7.593, 0.174, -12.244], [-8.432, 2.665, -12.167], [-3.81, 1.519, -12.128], [-4.985, 0.849, -12.025], [-1.384, 2.937, -11.839], [-11.288, 3.74, -11.705], [-1.686, 0.185, -10.832], [-1.557, 2.99, -10.34], [-11.145, 3.106, -10.253], [-7.883, 5.129, -10.196], [-4.843, 3.366, -10.03], [-7.976, 3.181, -10.003], [-4.869, 0.062, -9.83], [-11.101, 4.975, -9.7], [-12.737, 0.588, -9.295], [-3.213, 2.64, -9.282], [-0.02, 2.538, -9.263], [-3.22, 0.691, -9.226], [-9.497, 0.567, -9.196], [-9.517, 2.511, -9.149], [-6.397, 2.622, -9.114], [-6.453, 0.685, -9.079], [-12.749, 3.211, -7.448], [-3.161, 3.251, -7.421], [-3.176, 5.207, -7.374], [-0.039, 5.169, -7.363], [-9.593, 3.201, -7.354], [-9.53, 5.154, -7.283], [-6.387, 5.192, -7.261], [-6.377, 3.247, -7.287], [-11.177, 0.611, -6.47], [-1.592, 0.645, -6.461], [-4.758, 0.648, -6.432], [-1.597, 2.601, -6.465], [-7.982, 0.64, -6.392], [-4.751, 2.605, -6.436], [-11.185, 2.57, -6.439], [-7.972, 2.59, -6.402], [-4.776, 0.0, -4.586], [-4.774, 3.24, -4.604], [-1.596, 0.002, -4.594], [-1.589, 3.236, -4.63], [-11.164, -0.006, -4.591], [-11.166, 3.23, -4.62], [-7.971, -0.006, -4.554], [-7.978, 3.24, -4.589], [-6.377, 2.599, -3.682], [-6.377, 0.642, -3.682], [-3.188, 2.599, -3.682], [-3.188, 0.642, -3.682], [0.0, 2.599, -3.682], [0.0, 0.642, -3.682], [-9.565, 2.599, -3.682], [-9.565, 0.642, -3.682], [-3.188, 0.002, -1.841], [-3.188, 3.239, -1.841], [0.0, 0.002, -1.841], [0.0, 3.239, -1.841], [-9.565, 0.002, -1.841], [-9.565, 3.239, -1.841], [-6.377, 0.002, -1.841], [-6.377, 3.239, -1.841], [-4.783, 2.599, -0.92], [-4.783, 0.642, -0.92], [-1.594, 2.599, -0.92], [-1.594, 0.642, -0.92], [-11.16, 2.599, -0.92], [-11.16, 0.642, -0.92], [-7.971, 2.599, -0.92], [-7.971, 0.642, -0.92], [-1.594, 0.002, 0.92], [-1.594, 3.239, 0.92], [-11.16, 0.002, 0.92], [-11.16, 3.239, 0.92], [-7.971, 0.002, 0.92], [-7.971, 3.239, 0.92], [-4.783, 0.002, 0.92], [-4.783, 3.239, 0.92], [-3.188, 2.599, 1.841], [-3.188, 0.642, 1.841], [0.0, 2.599, 1.841], [0.0, 0.642, 1.841], [-9.565, 2.599, 1.841], [-9.565, 0.642, 1.841], [-6.377, 2.599, 1.841], [-6.377, 0.642, 1.841], [0.0, 0.002, 3.682], [0.0, 3.239, 3.682], [-9.565, 0.002, 3.682], [-9.565, 3.239, 3.682], [-6.377, 0.002, 3.682], [-6.377, 3.239, 3.682], [-3.188, 0.002, 3.682], [-3.188, 3.239, 3.682], [-1.597, 2.596, 4.558], [-1.598, 0.645, 4.626], [-11.166, 2.591, 4.527], [-11.154, 0.653, 4.592], [-7.972, 2.586, 4.609], [-7.973, 0.624, 4.637], [-4.776, 2.589, 4.576], [-4.775, 0.631, 4.615], [-11.192, 3.298, 6.307], [-4.735, 5.172, 6.435], [-1.662, 3.288, 6.396], [-11.198, 5.236, 6.433], [-7.943, 5.174, 6.477], [-1.562, 5.246, 6.492], [-4.757, 3.214, 6.479], [-7.959, 3.203, 6.57], [-0.035, 2.699, 7.232], [-9.698, 2.614, 7.255], [-3.159, 2.516, 7.275], [-6.338, 0.556, 7.364], [-12.724, 0.762, 7.383], [-6.303, 2.463, 7.344], [-9.576, 0.659, 7.394], [-3.191, 0.612, 7.473], [-10.082, 3.236, 9.054], [-9.44, 5.152, 9.212], [-5.818, 2.669, 9.381], [-0.252, 3.897, 9.362], [-5.833, 5.095, 9.53], [-3.125, 2.816, 9.664], [-11.99, 1.42, 9.696], [-2.606, 0.29, 9.756], [-4.502, 2.499, 9.791], [-8.273, 2.666, 10.077], [-10.964, 3.75, 10.232], [-1.74, 2.69, 10.385], [-7.922, 0.118, 10.623], [-1.259, 1.681, 11.762], [-10.693, 2.959, 11.839], [-4.338, 0.332, 11.924], [-7.486, 4.335, 11.95], [-0.267, 4.344, 12.122], [-9.866, 0.416, 12.226], [-3.496, 3.106, 12.233], [-6.585, 1.794, 12.291], [-12.17, 1.768, 12.537], [-2.618, 0.472, 12.586], [-5.767, 4.44, 12.664], [-8.946, 3.019, 12.656], [-2.166, 4.628, 14.084], [-11.781, 0.723, 14.085], [-5.34, 3.351, 14.134], [-8.559, 2.021, 14.125], [-4.476, 0.776, 14.521], [-1.307, 2.076, 14.479], [-7.688, 4.677, 14.546], [-10.89, 3.356, 14.481], [-3.618, 3.395, 14.912], [-0.429, 4.709, 14.874], [-6.809, 2.098, 14.91], [-10.018, 0.808, 14.899], [-3.207, 2.346, 16.41], [-12.77, 3.669, 16.399], [-6.398, 1.08, 16.373], [-9.618, 4.993, 16.397], [-5.524, 3.705, 16.792], [-2.33, 4.965, 16.783], [-8.735, 2.423, 16.776], [-11.923, 1.116, 16.812], [-4.629, 1.13, 17.176], [-1.485, 2.394, 17.208], [-7.876, 5.058, 17.183], [-11.059, 3.77, 17.188]]}, "structure_relaxed_in_r2scan": {"lattice_angstrom": [[0.0, 5.194, 0.0], [-12.754, 0.0, 0.0], [0.725, 1.822, 33.634]], "species": ["B", "B", "B", "B", "Y", "Y", "Y", "Y", "B", "B", "B", "B", "B", "B", "B", "B", "Y", "Y", "N", "B", "Y", "B", "N", "B", "B", "Y", "N", "N", "Ga", "N", "N", "Ga", "Ga", "N", "Ga", "Ga", "N", "N", "Ga", "Ga", "N", "N", "N", "Ga", "Ga", "N", "Ga", "Ga", "N", "N", "N", "N", "Ga", "N", "Ga", "Ga", "Ga", "Ga", "N", "Ga", "N", "Ga", "N", "Ga", "N", "Ga", "N", "Ga", "N", "Ga", "N", "Ga", "N", "Ga", "N", "Ga", "N", "Ga", "N", "Ga", "N", "Ga", "N", "Ga", "N", "Ga", "N", "Ga", "N", "Ga", "N", "Ga", "N", "Ga", "N", "Ga", "N", "Ga", "N", "Ga", "N", "Ga", "N", "Ga", "N", "Ga", "N", "Ga", "N", "Ga", "N", "Ga", "N", "Ga", "N", "Ga", "N", "Ga", "N", "Ga", "N", "N", "Ga", "N", "Ga", "Ga", "Ga", "N", "N", "Ga", "Ga", "Ga", "N", "N", "Ga", "N", "N", "N", "Ga", "N", "Ga", "Y", "N", "Y", "Y", "B", "Y", "B", "B", "B", "B", "B", "B", "B", "Y", "Y", "Y", "Y", "B", "B", "B", "B", "B", "B", "B", "B", "Y", "Y", "Y", "Y", "B", "B", "B", "B", "B", "B", "B", "B", "Y", "Y", "Y", "Y", "B", "B", "B", "B"], "cartesian_positions_angstrom": [[-11.297, 1.061, -15.049], [-8.231, 2.219, -15.001], [-1.882, 4.652, -15.004], [-4.972, 3.444, -15.012], [-7.296, 4.782, -14.663], [-4.118, 0.843, -14.554], [-10.605, 3.61, -14.522], [-0.976, 2.071, -14.56], [-9.599, 1.151, -14.288], [-3.246, 3.487, -14.315], [-6.441, 2.233, -14.203], [-0.385, 4.716, -14.047], [-9.127, 0.095, -12.912], [-6.236, 1.107, -12.789], [-2.791, 2.602, -12.773], [-0.009, 3.799, -12.611], [-11.494, 1.164, -12.44], [-5.144, 3.616, -12.295], [-10.081, 4.362, -12.335], [-7.539, 0.17, -12.244], [-8.352, 2.677, -12.196], [-3.735, 1.505, -12.16], [-4.945, 0.881, -11.965], [-1.365, 2.987, -11.858], [-11.297, 3.869, -11.665], [-1.562, 0.22, -10.802], [-1.531, 3.017, -10.332], [-11.132, 3.097, -10.254], [-7.902, 5.153, -10.184], [-4.83, 3.398, -10.03], [-7.979, 3.2, -10.011], [-4.862, 0.112, -9.9], [-11.181, 5.096, -9.87], [-12.771, 0.624, -9.145], [-3.195, 2.663, -9.298], [0.007, 2.574, -9.239], [-3.212, 0.713, -9.237], [-9.539, 0.585, -9.197], [-9.541, 2.543, -9.182], [-6.39, 2.647, -9.14], [-6.441, 0.709, -9.085], [-12.748, 3.228, -7.398], [-3.157, 3.262, -7.411], [-3.172, 5.222, -7.407], [-0.033, 5.185, -7.336], [-9.59, 3.212, -7.35], [-9.553, 5.167, -7.331], [-6.384, 5.207, -7.291], [-6.378, 3.261, -7.287], [-11.166, 0.621, -6.435], [-1.606, 0.651, -6.431], [-4.758, 0.657, -6.432], [-1.597, 2.605, -6.463], [-7.989, 0.644, -6.406], [-4.753, 2.616, -6.452], [-11.176, 2.576, -6.437], [-7.977, 2.597, -6.423], [-4.774, 0.005, -4.604], [-4.774, 3.243, -4.599], [-1.6, 0.003, -4.6], [-1.591, 3.24, -4.612], [-11.16, -0.004, -4.596], [-11.164, 3.233, -4.601], [-7.974, -0.003, -4.58], [-7.977, 3.24, -4.586], [-6.377, 2.599, -3.682], [-6.377, 0.642, -3.682], [-3.188, 2.599, -3.682], [-3.188, 0.642, -3.682], [0.0, 2.599, -3.682], [0.0, 0.642, -3.682], [-9.565, 2.599, -3.682], [-9.565, 0.642, -3.682], [-3.188, 0.002, -1.841], [-3.188, 3.239, -1.841], [0.0, 0.002, -1.841], [0.0, 3.239, -1.841], [-9.565, 0.002, -1.841], [-9.565, 3.239, -1.841], [-6.377, 0.002, -1.841], [-6.377, 3.239, -1.841], [-4.783, 2.599, -0.92], [-4.783, 0.642, -0.92], [-1.594, 2.599, -0.92], [-1.594, 0.642, -0.92], [-11.16, 2.599, -0.92], [-11.16, 0.642, -0.92], [-7.971, 2.599, -0.92], [-7.971, 0.642, -0.92], [-1.594, 0.002, 0.92], [-1.594, 3.239, 0.92], [-11.16, 0.002, 0.92], [-11.16, 3.239, 0.92], [-7.971, 0.002, 0.92], [-7.971, 3.239, 0.92], [-4.783, 0.002, 0.92], [-4.783, 3.239, 0.92], [-3.188, 2.599, 1.841], [-3.188, 0.642, 1.841], [0.0, 2.599, 1.841], [0.0, 0.642, 1.841], [-9.565, 2.599, 1.841], [-9.565, 0.642, 1.841], [-6.377, 2.599, 1.841], [-6.377, 0.642, 1.841], [0.0, 0.002, 3.682], [0.0, 3.239, 3.682], [-9.565, 0.002, 3.682], [-9.565, 3.239, 3.682], [-6.377, 0.002, 3.682], [-6.377, 3.239, 3.682], [-3.188, 0.002, 3.682], [-3.188, 3.239, 3.682], [-1.603, 2.596, 4.578], [-1.596, 0.646, 4.604], [-11.168, 2.593, 4.537], [-11.153, 0.655, 4.575], [-7.972, 2.588, 4.629], [-7.972, 0.627, 4.622], [-4.771, 2.587, 4.6], [-4.775, 0.632, 4.602], [-11.192, 3.305, 6.297], [-4.733, 5.168, 6.445], [-1.671, 3.285, 6.389], [-11.193, 5.24, 6.434], [-7.935, 5.174, 6.482], [-1.568, 5.244, 6.484], [-4.75, 3.206, 6.473], [-7.964, 3.202, 6.552], [-0.04, 2.71, 7.249], [-9.703, 2.622, 7.261], [-3.161, 2.539, 7.357], [-6.331, 0.546, 7.349], [-12.73, 0.758, 7.348], [-6.301, 2.46, 7.363], [-9.563, 0.67, 7.366], [-3.18, 0.616, 7.447], [-10.101, 3.291, 9.038], [-9.47, 5.195, 9.208], [-5.888, 2.672, 9.342], [-0.273, 3.902, 9.356], [-5.843, 5.105, 9.567], [-3.198, 2.786, 9.611], [-12.051, 1.411, 9.69], [-2.652, 0.266, 9.738], [-4.606, 2.491, 9.91], [-8.32, 2.692, 10.09], [-11.0, 3.721, 10.218], [-1.795, 2.699, 10.359], [-7.929, 0.126, 10.598], [-1.291, 1.676, 11.728], [-10.673, 2.955, 11.836], [-4.332, 0.372, 11.922], [-7.462, 4.385, 11.917], [-0.308, 4.34, 12.084], [-9.881, 0.426, 12.219], [-3.497, 3.108, 12.206], [-6.596, 1.838, 12.253], [-12.176, 1.765, 12.512], [-2.633, 0.483, 12.569], [-5.763, 4.465, 12.628], [-8.988, 2.993, 12.65], [-2.184, 4.616, 14.05], [-11.802, 0.721, 14.047], [-5.342, 3.384, 14.094], [-8.575, 2.014, 14.111], [-4.508, 0.806, 14.495], [-1.324, 2.082, 14.453], [-7.707, 4.677, 14.509], [-10.91, 3.364, 14.444], [-3.644, 3.405, 14.885], [-0.447, 4.716, 14.831], [-6.853, 2.087, 14.883], [-10.024, 0.806, 14.869], [-3.253, 2.339, 16.374], [-12.775, 3.697, 16.345], [-6.424, 1.079, 16.357], [-9.651, 4.993, 16.383], [-5.562, 3.714, 16.758], [-2.361, 4.948, 16.727], [-8.75, 2.415, 16.756], [-11.959, 1.124, 16.762], [-4.655, 1.14, 17.132], [-1.545, 2.372, 17.165], [-7.887, 5.048, 17.16], [-11.059, 3.793, 17.128]]}}], "notes_on_the_results": {"notes": ["in all of its cells the two crystals have mixed, so the interface isn't abrupt: the barrier there is that of the mixed layer found, and not of the contact's own crystal and face, and the interface energy includes the heat of that reaction, as far as this thin cell and short search let it go", "the search could add or remove atoms at the chemical potentials given, as if from a reservoir, and the interface energy includes what that gained; had the two crystals been their only source, with pure elements left over, the same cells would give 1.56 J/m², or less if those elements reacted in turn"]}, "run_times": ["structure search with the learned potential PET-MAD, 2 runs (186 to 194 atoms): 613 to 1,327 s each on 16 vCPUs (AMD EPYC, Intel Xeon).", "r²SCAN relaxation in our DFT code, 2 runs (186 to 194 atoms): 642 to 701 s each on 16 vCPUs (AMD EPYC).", "r²SCAN single point in our DFT code (194 atoms): 672 s on 16 vCPUs (AMD EPYC).", "r²SCAN single point in our DFT code (186 atoms): 131 s on 16 vCPUs (AMD EPYC)."]}